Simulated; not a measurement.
{"property": "capture of carriers at a defect's level", "host": "α-quartz SiO₂", "formula": "SiO2", "space_group": "P3_221", "defect": "Sn on a site of Si next to a vacancy of Si", "symbol": "Sn_Si–v_Si", "level": "(-1/-2)", "method": "Every value is calculated by DFT, and not measured, in our plane-wave PAW DFT code. Each is under its method's name: the screened hybrid HSE06; DD-r²SCAN, which is r²SCAN with a share of 1/ε∞ = 0.417 of unscreened exact exchange; the middle-range hybrid HISS; or plain r²SCAN, whose gap is too narrow. The cell has 144 sites, on r²SCAN's lattice, with one mean-value k-point and smooth cutoffs centred on 510 eV (HSE06 and HISS) and 540 eV (DD-r²SCAN and r²SCAN). Each charge's start came from a search of many sites, shapes and spins in r²SCAN and HSE06, on an earlier build. HSE06 relaxed those starts. To find two states that a downhill path joins, one charge's structure is then given the other charge and relaxed. Each method relaxed both states at those spins, and followed each along the line through the minima, with closed shells kept unpolarised. Lower electronic states were searched for at both minima's structures, and not at the other points. The points take a looser SCF tolerance than the default, which moved a test's energy by under 0.2 meV. Where the carrier leaves its orbital on the defect, the difference of the two curves is extended as a straight line. Levels have Kumagai and Oba's correction (Phys. Rev. B 89, 195205), and count from that method's own band edges. The ions beyond the cell are added, as a second vibration that a point charge displaces, to the relaxation energies, Huang–Rhys factors, light, barriers and cross-sections. Cross-sections follow Alkauskas, Yan and Van de Walle (Phys. Rev. B 90, 075202), on each method's anharmonic curves. All take HSE06's electron–phonon coupling with the bands within 26 meV of the edge, uncorrected for the cell's charge, and a point charge's Sommerfeld factor at HSE06's harmonic mean mass. That analysis is by our own code. There is no spin–orbit coupling, dispersion term, vibrational entropy or narrowing of the gap by vibrations.", "lab_check": {"result": "This kind missed most of the marks that were set before it was compared with measurements. Only its levels passed. The figures are HSE06's, mostly for Si, Ge and GaN, and no gate oxide or silicon nitride was checked.", "levels": "Passed in HSE06 and DD-r²SCAN, and missed in the other two. 55 of 57 were found, and missed by 0.13 eV on average (10% of the gap), and by up to 0.67. DD-r²SCAN's missed by 0.13, HISS's by 0.18 and r²SCAN's by 0.28. Differences within a host missed by 0.14 eV, which is 90% of their mean size, though those over 0.2 eV had the right sign in 93% of pairs. The only three in oxides (Ga₂O₃ and ZnO) were all about 0.4 eV too shallow (34 to 71% of their depth). HSE06's gaps of GaN and AlN are 8% too narrow, and the other hybrids' 5 to 16% too wide. Oxides' gaps may be further off.", "relaxation_energies": "Missed. 20 were too large by 0.17 eV on average (53% of the measured mean), as an offset and not a factor, and the other hybrids' were larger still. In GaN about 0.07 eV of that comes from how the measured ones are defined. Changes within a host were good to 28%, and those over 0.1 eV had the right sign in 96% of pairs. Ten phonon energies were 37% too low, largely as they leave out the ions beyond the cell.", "light": "Missed. All 16 energies were too low, by 0.45 eV on average (17%; DD-r²SCAN's missed by 12% and HISS's by 11%) and by up to 1.3 in ZnO, though changes over 0.2 eV within a host all had the right sign. Ten widths in GaN were within 11% on average, but their order was unreliable.", "cross_sections": "Missed badly. 30 of 44 got a value. The 16 that release under three times their relaxation energy were off by a median factor of 10, and by up to 10⁵. The other 14 were off by a median factor of about 6,000, and by up to 10¹⁰ or more, nearly all too low, as were all 7 at attractive centres.", "barriers": "Missed. The cross-sections' own had a value for only 11, which missed by 0.02 eV on average, or as much as their size. Of the 16 classical barriers on the curves, 8 were under 0.1 eV, and the rest were 0.12 to 2.3 eV. So a high barrier or a small cross-section here doesn't show that the real capture is slow."}, "known_error": "A random sample, of 69 levels of 25 defects, was repeated in HSE06 in a cell about twice as large, at one k-point. In gaps over 2 eV the levels moved by 0.3% of the gap on average, the relaxation energies by 1.5% of their mean and the barriers by 5% of theirs. In narrower gaps those were 1.3%, 7% and 27%, the last mostly in a few cases. Cross-sections typically moved under twofold, but at worst by over 10⁵ (in Ge). By the later, fuller set of those repeats, about one in nine distances between the minima, and one in seven Huang–Rhys factors, moved by 10% or more. Searching 26 crossings in all coordinates changed their barriers by about 20% of their mean, and lowered 5 by over 0.1 eV. In a small cell, VASP's HSE06 repeated 172 sums of the two relaxation energies to 0.3% of their mean in the wider gaps, and to 0.5% in the narrower. In one more it ended in another electronic state, and was 55% higher. A barrier that rests on an extended curve is rough. Searching 61 defects again, with three times the random moves, found a lower state at 7 of their 183 stable charges (4%).", "definitions": "Q is the mass-weighted distance along the straight line from the higher charge's minimum (x = 0) to the lower's (x = 1). A charge's relaxation energy is its energy at the other's structure above its own minimum. Its phonon energy is from the cell's curvature along Q about that minimum, and its Huang–Rhys factor counts the phonons in its relaxation. A barrier on the curves is the least classical energy at which the two states meet, with the carrier at its band's edge. Tunnelling or a crossing off the line can make a real activation energy far lower, and a repulsive centre's field adds to it. Marcus's is (released − λ)²/4λ, for the mean relaxation energy λ, where the two are within twofold. A capture is inverted if it releases more than the final charge's relaxation energy. Light's energies are vertical ones, between the level and that band's edge. They're given where they lie in the gap and both charges keep the carrier on the defect, and don't show that it glows. A width is at half height, for a Gaussian. It takes one vibration along the line for all those in the cell, and so is narrower than they would give wherever soft and stiff ones both take part. A cross-section is for direct capture by many phonons alone, into one final structure, and is the coefficient over √(3kT/m), with the density-of-states mass. It leaves out capture through excited or hydrogen-like states, other vibrations, Auger capture and light, so a real one can be far larger. The carrier is taken to be in its band, though many oxides trap holes by themselves. A host's atom between the sites, with an empty site beside it, has sometimes just swung aside by about 1 Å, with its bonds whole. A small v is a vacancy.", "notes_with_values_in_HSE06_unless_they_name_another_method": ["Some of these results are doubtful; see the notes after them."], "band_gap_eV": {"HSE06": 7.82, "DD-r²SCAN": 10.58, "HISS": 8.97, "r²SCAN": 6.61}, "level_above_valence_band_eV": {"HSE06": 3.76, "DD-r²SCAN": 5.67, "HISS": 4.44, "r²SCAN": 2.95}, "distance_between_the_minima_u½Å": {"HSE06": 8.77, "DD-r²SCAN": 9.66, "HISS": 9.66, "r²SCAN": 8.65}, "longest_move_of_an_atom_Å": {"HSE06": 1.09, "DD-r²SCAN": 0.76, "HISS": 0.77, "r²SCAN": 1.1}, "part_of_each_relaxation_energy_from_ions_beyond_the_cell_eV": 0.33, "states": [{"charge": -1, "net_spin_μB": 1, "structure_in_HSE06": "One O lies between the sites, with 1 O at 1.41 Å and 1 Sn at 2.08 Å. One Sn lies about midway between a 2-fold site of O and a 4-fold site of Si, both empty, with 5 O at 1.93 to 2.08 Å. A 4-fold site of Si is empty, 1.40 Å from the O and 2.10 Å from the Sn. Those two atoms are 2.08 Å apart.", "relaxation_energy_eV": {"HSE06": 1.57, "DD-r²SCAN": 1.97, "HISS": 1.79, "r²SCAN": 1.2}, "phonon_energy_meV": {"HSE06": 30, "DD-r²SCAN": 17, "HISS": 17, "r²SCAN": 29}, "Huang_Rhys_factor": {"HSE06": 45.0, "DD-r²SCAN": 100.0, "HISS": 91.0, "r²SCAN": 32.0}}, {"charge": -2, "net_spin_μB": 0, "structure_in_HSE06": "One Sn lies 0.67 Å from a 2-fold site of O, with 6 O at 1.97 to 2.26 Å. A 4-fold site of Si is empty, 1.84 Å from the O and 1.80 Å from the Sn. A 4-fold site of Si is empty, 2.72 Å from the O and 1.29 Å from the Sn. The two empty sites are 3.06 Å apart.", "relaxation_energy_eV": {"HSE06": 1.94, "DD-r²SCAN": 1.76, "HISS": 1.78, "r²SCAN": 1.86}, "phonon_energy_meV": {"HSE06": 33, "DD-r²SCAN": 20, "HISS": 20, "r²SCAN": 33}, "Huang_Rhys_factor": {"HSE06": 52.0, "DD-r²SCAN": 74.0, "HISS": 73.0, "r²SCAN": 49.0}}], "electron_capture": {"reaction": "Sn_Si–v_Si(-1) + e⁻ → Sn_Si–v_Si(-2)", "centre": "repulsive", "energy_released_eV": {"HSE06": 4.07, "DD-r²SCAN": 4.91, "HISS": 4.53, "r²SCAN": 3.66}, "barrier_on_the_curves_eV": {"DD-r²SCAN": "over 2.5", "HISS": "over 2.5"}, "Marcus's_barrier_eV": {"HSE06": 0.76, "DD-r²SCAN": 1.25, "HISS": 1.06, "r²SCAN": 0.74}, "emitted_light_eV": {"HSE06": 2.12, "DD-r²SCAN": 3.15, "HISS": 2.76, "r²SCAN": 1.8}, "its_width_at_0_K_eV": {"HSE06": 0.51, "DD-r²SCAN": 0.53, "HISS": 0.52, "r²SCAN": 0.5}, "absorbed_light_that_frees_the_carrier_eV": {"HSE06": 5.63, "DD-r²SCAN": 6.88, "HISS": 6.32, "r²SCAN": 4.86}, "doubts_on_the_cross_section": "A point charge overstates the repulsion of so heavy or weakly screened a carrier.", "direct_multiphonon_cross_section_at_300_K_cm²": {"HSE06": "under 1e-24", "r²SCAN": "under 1e-24"}, "in_HSE06": {"coupling_eV_per_u½Å": 0.035, "coupling_taken_at": "Sn_Si–v_Si(-2)", "Sommerfeld_factor_at_300_K": 3.5e-05}}, "hole_capture": {"reaction": "Sn_Si–v_Si(-2) + h⁺ → Sn_Si–v_Si(-1)", "centre": "attractive", "energy_released_eV": {"HSE06": 3.76, "DD-r²SCAN": 5.67, "HISS": 4.44, "r²SCAN": 2.95}, "barrier_rests_on_an_extended_curve_in": "DD-r²SCAN and HISS", "barrier_on_the_curves_eV": {"HSE06": "not found, as the level stops moving", "DD-r²SCAN": "over 2.5"}, "Marcus's_barrier_eV": {"HSE06": 0.57, "DD-r²SCAN": 1.94, "HISS": 0.99, "r²SCAN": 0.33}, "emitted_light_eV": {"HSE06": 2.19, "DD-r²SCAN": 3.7, "HISS": 2.65, "r²SCAN": 1.75}, "its_width_at_0_K_eV": {"HSE06": 0.51, "r²SCAN": 0.49}, "absorbed_light_that_frees_the_carrier_eV": {"HSE06": 5.7, "DD-r²SCAN": 7.43, "HISS": 6.22, "r²SCAN": 4.81}, "doubts_on_the_cross_section": "In r²SCAN the curves cross close to the minimum at which the coupling was taken, where a coupling that is linear in the move vanishes, so the cross-section may be off tenfold or more, mostly by being too small. An attractive centre often captures much faster through its hydrogen-like states.", "direct_multiphonon_cross_section_at_300_K_cm²": {"r²SCAN": 8.7e-22}, "in_HSE06": {"coupling_eV_per_u½Å": 0.011, "coupling_taken_at": "Sn_Si–v_Si(-2)", "Sommerfeld_factor_at_300_K": 130.0}}, "agreement_between_methods": {"the_level_lies": {"in the gap's lower half": "HSE06, HISS and r²SCAN", "in the gap's upper half": "DD-r²SCAN"}, "the_lower_barrier_on_the_curves_is": {"neither, within 0.05 eV or both too high": "DD-r²SCAN", "the hole's": "HISS", "the electron's": "r²SCAN"}, "the_electron's_capture_is": {"inverted": "HSE06, DD-r²SCAN, HISS and r²SCAN"}, "the_hole's_capture_is": {"inverted": "HSE06, DD-r²SCAN, HISS and r²SCAN"}, "range_of_λ_among_the_hybrids_as_percent_of_its_mean": 6}, "atoms_in_HSE06": {"orbital_that_takes_the_carrier": "By Löwdin's projections at x = 0.5 and one k-point, which can make like atoms differ, it has 40% on O1 (mostly p), 28% on O4 (mostly p) and 23% on O2 (mostly p), and 0% on the half of the atoms that is furthest from the defect.", "bonds_and_near_distances_that_change_most_Å_from_-1_to_-2": ["O4–Sn1 3.052 → 2.258", "O4–O1 2.252 → 2.929", "O4–O2 3.042 → 2.853", "O2–O3 2.724 → 2.893", "O6–Sn1 1.948 → 2.072", "O7–Sn1 2.058 → 2.157", "O1–Sn1 2.083 → 2.023", "O5–Sn1 1.927 → 1.973", "O2–O1 1.406 → 1.452"], "shortest_distances_between_a_vacancy's_neighbours_Å": ["O–O 1.41 → 1.45 (2.62 in the perfect crystal)", "O–O 2.25 → 2.93 (2.64 in the perfect crystal)", "O–O 2.72 → 2.89 (2.62 in the perfect crystal)", "O–O 2.79 → 2.86 (2.65 in the perfect crystal)", "O–O 2.97 → 2.82 (2.62 in the perfect crystal)", "O–O 3.04 → 2.85 (2.65 in the perfect crystal)"], "columns": "atom | place at x = 0, in Å from the defect's middle | move to x = 1, in Å | moments at x = 0 and 1, in μB | Bader charges likewise", "nearest_atoms": ["O1 | 0.66 0.62 -0.31 | 0.16 -0.74 -0.78 | 0.28 0.00 | -0.44 -0.66", "Sn1 | -1.22 -0.28 -0.40 | 0.23 0.16 0.22 | 0.00 0.00 | 2.68 2.71", "O2 | 1.59 -0.43 -0.45 | 0.33 0.15 0.30 | 0.06 0.00 | -0.82 -0.88", "O3 | -0.44 -1.65 0.90 | 0.10 -0.01 0.13 | 0.00 0.00 | -1.51 -1.54", "O4 | 0.32 1.06 1.87 | -0.31 0.06 -0.44 | 0.58 0.00 | -1.11 -1.56", "O5 | -2.89 -0.48 0.53 | 0.12 0.14 0.10 | 0.00 0.00 | -1.53 -1.54", "O6 | -1.57 -1.37 -1.98 | -0.04 0.03 0.24 | 0.00 0.00 | -1.51 -1.55", "O7 | -1.94 1.29 -1.52 | 0.04 0.03 0.02 | 0.00 0.00 | -1.53 -1.55", "O8 | 2.45 1.25 3.57 | -0.34 -0.22 -0.26 | 0.00 0.00 | -1.68 -1.68"]}, "curves_in_HSE06": {"columns": "x | Q in u½Å | the cell's energy in eV above its own minimum, of Sn_Si–v_Si(-1) | of Sn_Si–v_Si(-2). Brackets mark a point that the curve leaves out, as one charge's electrons are changing their state there or before it, and a dash one that wasn't obtained.", "points": ["-0.60 | -5.24 | 2.402 | (5.037)", "-0.40 | -3.55 | 1.343 | 3.775", "-0.26 | -2.25 | 0.586 | 2.777", "-0.13 | -1.15 | 0.157 | 2.077", "0.00 | 0.00 | 0.000 | 1.610", "0.10 | 0.88 | 0.085 | 1.458", "0.20 | 1.75 | 0.306 | 1.446", "0.30 | 2.63 | 0.586 | 1.496", "0.40 | 3.51 | 0.836 | 1.503", "0.50 | 4.38 | 0.986 | 1.381", "0.60 | 5.26 | 1.025 | 1.110", "0.70 | 6.14 | 0.999 | 0.740", "0.80 | 7.01 | 0.985 | 0.370", "0.90 | 7.89 | 1.051 | 0.100", "1.00 | 8.77 | 1.234 | 0.000", "1.12 | 9.82 | 1.620 | 0.155", "1.24 | 10.84 | (2.182) | 0.601", "1.36 | 11.93 | (3.021) | 1.395", "1.49 | 13.09 | – | 2.601"]}, "host_crystal": {"primitive_cell_Å": ["4.9192 0.0000 0.0000", "-2.4596 4.2602 0.0000", "0.0000 0.0000 5.4160"], "supercell_matrix": [[-2, 1, 0], [-2, -3, 0], [2, 1, 2]], "nearest_image_Å": 13, "means_over_directions_in_r²SCAN": {"optical_permittivity": 2.4, "static_permittivity": 4.5, "mean_longitudinal_optical_phonon_meV": 124}, "masses_of_one_band_and_valley_in_HSE06": {"electron": {"density_of_states": 0.49, "harmonic_mean": 0.49}, "hole": {"density_of_states": 4.2, "harmonic_mean": 3.0}}}, "notes_on_the_results": {"notes_with_values_in_HSE06_unless_they_name_another_method": ["The search for starts, in HSE06 or r²SCAN, met a state well under its own lowest Sn_Si–v_Si(-1), at this charge or another, in which the host had rearranged further or another defect had formed. That state wasn't taken as a start.", "This Sn_Si–v_Si(-2) lies 0.49 eV above the lowest that was found at that charge, and so is metastable. The level between the two charges' lowest states is at 3.27 eV from the valence band's edge.", "The search for starts, in HSE06 or r²SCAN, met a state well under its own lowest Sn_Si–v_Si(-2), at this charge or another, in which the host had rearranged further or another defect had formed. That state wasn't taken as a start.", "In Sn_Si–v_Si(-2) an atom has taken another's site.", "In HSE06 the level stops moving along the line before it reaches the valence band. An excited state, which an extended curve may follow, or other motions could still take it there, so this doesn't show that holes are captured slowly.", "In HSE06, DD-r²SCAN and HISS an atom moves by over 0.6 Å, so one straight vibration describes the change only roughly.", "In DD-r²SCAN and HISS an atom ended over 0.25 Å from its start, so the values are for another structure than HSE06's.", "In DD-r²SCAN and HISS the bound on the electron's barrier holds only on this straight line. Two parabolas with the mean relaxation energy would cross at under half that height, so a bent path may be far lower.", "In DD-r²SCAN and HISS the carrier changes its orbital on the defect between the minima. The curves keep to one orbital, so barriers beyond that change are less sure.", "In r²SCAN a curve has a hump between the minima, so the straight line is a poor path, and its barriers, phonon energies and cross-sections may be far off.", "A level that involves a strongly relaxed state can depend on the cell. "]}, "run_times": ["HSE06 relaxation and search for lower electronic states in our DFT code, 4 runs (143 atoms): 17 to 24 s each on one H100.", "HSE06 in our DFT code: both charges' relaxations, the points of both curves, and the searches for lower electronic states (143 atoms): 203 s on one H100.", "HSE06 relaxation of the perfect supercell, and band edges in the primitive cell, in our DFT code (144 atoms): 15 s on one H200.", "HSE06 electron–phonon couplings with the band edges in our DFT code (143 atoms): 110 s on one H100.", "DD-r²SCAN in our DFT code: both charges' relaxations, the points of both curves, and the searches for lower electronic states (143 atoms): 281 s on one H100.", "DD-r²SCAN relaxation of the perfect supercell, and band edges in the primitive cell, in our DFT code (144 atoms): 14 s on one H200.", "HISS in our DFT code: both charges' relaxations, the points of both curves, and the searches for lower electronic states (143 atoms): 243 s on one H100.", "HISS relaxation of the perfect supercell, and band edges in the primitive cell, in our DFT code (144 atoms): 24 s on one H200.", "r²SCAN in our DFT code: both charges' relaxations, the points of both curves, and the searches for lower electronic states (143 atoms): 925 s on 32 vCPUs (AMD EPYC 9755).", "r²SCAN relaxation of the perfect supercell, and band edges in the primitive cell, in our DFT code (144 atoms): 10 s on 32 vCPUs (AMD EPYC)."]}